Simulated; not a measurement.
{"formula": "C5H15NO7P2", "space_group": "P-1", "property": "spin–orbit splittings at the band edges", "method": {"name": "r²SCAN with spin–orbit coupling", "program": "dft", "known_error": "In our tests on 11 semiconductors with no atom heavier than tellurium, r²SCAN's split-off energies were typically 5% under the measured ones (in Carrier and Wei, arXiv:cond-mat/0403409), while its gaps are usually too narrow, and its spin splittings have had only one test against measurement (Sakano et al., arXiv:1205.3005)."}, "notes": ["The bands, and so the gap, were made self-consistent with spin–orbit coupling, with no atom moved.", "The crystal has an inversion, which with time reversal keeps every level twofold, so no band's spins are split.", "Coordinates of k are in the reciprocal axes of the conventional cell.", "The remaining notes are on the crystal's structure and ground state.", "In a crystal of molecules, the gap in r²SCAN+rVV10 was typically 35 to 45% narrower than by G₀W₀ in our tests."], "structure": {"cell": {"a": 7.049, "b": 7.522, "c": 9.993, "alpha": 98.94, "beta": 98.02, "gamma": 100.46}, "sites": [["C", "2i", 0.0367, 0.3611, 0.1737], ["C", "2i", 0.0625, 0.1392, 0.3451], ["C", "2i", 0.2401, 0.1075, 0.4384], ["C", "2i", 0.3619, 0.2985, 0.2855], ["C", "2i", 0.4127, 0.1502, 0.3622], ["H", "2i", -0.0161, 0.2322, 0.3977], ["H", "2i", 0.0404, 0.9874, 0.7038], ["H", "2i", 0.0692, 0.798, 0.133], ["H", "2i", 0.1308, 0.4271, 0.1089], ["H", "2i", 0.1389, 0.1208, 0.1515], ["H", "2i", 0.186, 0.5524, 0.5565], ["H", "2i", 0.2161, 0.9664, 0.4563], ["H", "2i", 0.2465, 0.2828, 0.886], ["H", "2i", 0.2664, 0.2011, 0.5373], ["H", "2i", 0.3141, 0.048, 0.9046], ["H", "2i", 0.3777, 0.4302, 0.3533], ["H", "2i", 0.4352, 0.3157, 0.1984], ["H", "2i", 0.4226, 0.0293, 0.2892], ["H", "2i", 0.4645, 0.2972, 0.9668], ["H", "2i", 0.4476, 0.8024, 0.5683], ["P", "2i", 0.0037, 0.4481, 0.6998], ["P", "2i", 0.1916, 0.7599, 0.9426], ["O", "2i", 0.0367, 0.3004, 0.7814], ["O", "2i", 0.1259, 0.8778, 0.0654], ["O", "2i", 0.1661, 0.6035, 0.4173], ["O", "2i", 0.2018, 0.5193, 0.6522], ["O", "2i", 0.3019, 0.8995, 0.8688], ["O", "2i", 0.2977, 0.6189, 0.9861], ["O", "2i", 0.3274, 0.2259, 0.9483], ["N", "2i", 0.1446, 0.2273, 0.2319]], "relaxed_in": "r²SCAN+rVV10", "starting_structure": "a measured one from the Crystallography Open Database"}, "values": {"r²SCAN_gap_without_the_coupling_eV": 6.71, "r²SCAN_gap_with_the_coupling_eV": 6.71, "valence_top_at": "near k = (0.35, 0.04, 0.35)", "conduction_bottom_at": "Γ", "valence_spin_splitting_meV": 0, "valence_spin_splitting_coefficient_α_eV_Å": 0, "conduction_spin_splitting_meV": 0, "conduction_spin_splitting_coefficient_α_eV_Å": 0}, "ground_state": {"method": "r²SCAN+rVV10", "program": "dft", "energy_above_hull_meV_per_atom": 106, "magnetic_order": "none"}, "notes_on_the_results": {"notes": ["Without the coupling, neither edge is a threefold level that lies clear of the other bands, so no split-off energy is given."]}, "run_times": {"this_property": ["r²SCAN single point, 2 runs (60 atoms): 11 s (24 k-points) and 13 s (96 k-points) on 16 vCPUs.", "r²SCAN single point with band energies, 2 runs (60 atoms, 24 k-points): 17 s (bands at 110 k-points) and 24 s (bands at 45 k-points) on 16 vCPUs.", "r²SCAN+SOC single point with band energies (60 atoms, 24 k-points, with a search for the band edges over many further k-points): 43 s on 16 vCPUs (Intel Xeon).", "Together these used 29 vCPU-minutes."]}}